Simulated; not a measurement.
{"formula": "RbRuAsO6", "space_group": "P312", "property": "Bader charges", "method": {"name": "r²SCAN, with Bader's analysis of the density", "program": "our DFT code", "known_error": "In our tests on over 100 crystals, our DFT code's and VASP's mean charges of an element differed by 0.01 e in the median, and by about 0.3 e at most, in perchlorates, where our DFT code's match a calculation with all the electrons."}, "notes": ["A Bader charge is not an oxidation state: in a salt it's usually smaller, and in an alloy it also counts how the atoms share the space.", "Our own script averages the atoms' charges, and gives any maximum of the density on a bond between two like atoms of a non-metal or metalloid to those atoms."], "caution": "The crystal's structure or ground state is in some doubt; see the notes after the results.", "values": {"mean_charges_e": {"Rb": 0.92, "Ru": 2.18, "As": 2.75, "O": -0.98}, "mean_basin_volumes_Å3": {"Rb": 27.1, "Ru": 9.9, "As": 6.5, "O": 15.0}}, "structure": {"cell": {"a": 5.075, "c": 6.185}, "sites": [["Rb", "1a", 0, 0, 0], ["Ru", "1d", "1/3", "2/3", 0.5], ["As", "1f", "2/3", "1/3", 0.5], ["O", "6l", 0.4263, 0.0072, 0.6778]], "relaxed_in": "r²SCAN", "starting_structure": "a calculated one from the Alexandria database"}, "ground_state": {"method": "r²SCAN", "program": "our DFT code", "energy_above_hull_meV_per_atom": 62, "magnetic_order": "none"}, "notes_on_the_results": {"notes": ["The basins leave out 3% of the cell, where the density is under 0.001 electrons per bohr³.", "The remaining notes are on the crystal's structure and ground state.", "Started from a learned potential's guess instead, DFT relaxes the crystal into another form, with space group C2 and 15.40 Å³ per atom, which is 5 meV per atom lower, and which the energy above the hull doesn't count.", "In r²SCAN, a gap as narrow as this crystal's is often half the real one, or less."]}, "run_times": {"this_property": ["Our DFT code, r²SCAN single point with Bader charges (9 atoms, 294 k-points): 25 s on 4 vCPUs (Intel Xeon)."]}}